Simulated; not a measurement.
{"fragment": "Mo(PF3)6", "formula": "MoP6F18", "face": "tetragonal MoSi₂(110)", "about": "Part of a network of reactions for the thermal atomic layer deposition of MoSi2 on itself. The slab was cut from the crystal at rev-vdW-DF2's lattice (a = 3.215, c = 7.867 Å), and is 6.8 Å thick, with its lowest 50% of atoms held and Mo and Si outermost. In rev-vdW-DF2 its surface energy is 8% above that of the lowest face that was tried, (112), at chemical potentials midway between those of the film's equilibria with its two neighbouring solids. In rev-vdW-DF2's tests of this slab with Cl, CO and an adatom, a finer k-mesh than the energies' moved an energy of adsorption by up to 0.005 eV (0.2%), a wider cell (where the site was the same) by 0.007 eV (0.3%), and more held layers by 0.04 eV (2.1%), where the percentages are of those energies' mean size. The film is taken to be this form of the crystal, though it may grow in another, or be amorphous.", "method": "Plane-wave PAW DFT. rev-vdW-DF2 made the structures and vibrations, from starts that learned potentials proposed, and r²SCAN+rVV10, optB88-vdW and RPBE are single points on those structures. optB88-vdW is close kin to rev-vdW-DF2, so their agreement shows little, and RPBE has no dispersion, so it binds large fragments too weakly. A star marks what is adsorbed. Each fragment is alone in its cell on a clean face, where a film that grows is crowded and rough. Energies are electronic, with no zero-point energy unless they say so. The slab is Mo36Si72, with its lowest 54 atoms held, in a cell of 1.61 nm² by 27.5 Å, with a dipole correction. Its k-mesh is 2×2 shifted for structures and 3×3 shifted for energies, which are extrapolated from a Gaussian smearing of 0.2 eV. Each energy had a search for lower electronic states. rev-vdW-DF2's also tested for a magnet, and the other methods have spin only where it found one. Free molecules and solids were relaxed in rev-vdW-DF2 too, in cells and meshes of their own, and each method has one cutoff for them and the slab. Atoms count as bonded within 1.22 times the sum of their covalent radii plus 0.1 Å, and hollows of different stacking aren't told apart. Wavenumbers are with the slab held still, so by the reduced mass the stretch of a bond to one of its atoms is too low, by up to about half where that atom is much the lighter.", "search": "The learned potential PET-MAD relaxed 112 starts, which were made by bringing the free molecule down onto the face, so a form that lies behind a barrier isn't among them. It then tried 96 changes to the lowest. Another learned potential relaxed 144 more starts. DFT relaxed 4 of the proposed structures. Its metal stayed off the slab. ", "known_errors": ["Against 9 binding energies of H, O and small molecules on Ru, Rh and Ir, derived from measurements, the mean absolute error was 0.33 eV (29% of the mean size) in rev-vdW-DF2, 0.49 (43%) in r²SCAN+rVV10, 0.33 (29%) in optB88-vdW and 0.29 (25%) in RPBE. In rev-vdW-DF2, all of them were too strong. RPBE's error is mostly that of NH₃ and two alkanes, which it binds too weakly or not at all. In rev-vdW-DF2, 7 differences between them of over 0.2 eV (0.61 on average) were 25% off, and 100% had the right sign. So rev-vdW-DF2 missed our pass mark (0.2 eV and 25%, with differences under 50% off and 85% right in sign). Trends between faces are barely tested. No measured case had a halogen, a precursor or a large ligand, or was on Mo or a compound.", "In all 26 whole reactions that were checked against tabulated enthalpies (of metal halides, carbonyls and RuO₄), all four methods put the way from the gaseous precursor to the film too far uphill, by a mean 1.6 to 1.9 eV a molecule (47% to 57% of the mean size). Their spread doesn't show this error, and how it's shared among the steps is unknown.", "A random 75 early fragments were searched again, about three times as hard and from another seed. In rev-vdW-DF2 that found a state over 0.1 eV lower (3% of a mean formation energy) in 6 of them, by at most 0.8 eV. The larger ones among them had had about 50 to 65 starts on PET-MAD, where later ones have 112."], "adsorption_energy_eV": {"reaction": "Mo(PF3)6(g) → Mo(PF3)6*", "rev-vdW-DF2": -0.57, "r²SCAN+rVV10": -0.77, "optB88-vdW": -0.79, "RPBE": 0.43, "range": "1.22 eV, 191% of their mean size (0.22 eV without RPBE)", "signs": "differ, but only by RPBE's"}, "formation_energy_eV": {"reaction": "Mo(solid) + 18 HF(g) + 6 PH3(g) → Mo(PF3)6* + 18 H2(g)", "rev-vdW-DF2": -12.03, "r²SCAN+rVV10": -13.52, "optB88-vdW": -13.19, "RPBE": -7.5, "range": "6.02 eV, 52% of their mean size (1.49 eV without RPBE)", "signs": "agree"}, "desorption": {"about": "Whole, by detailed balance with an ideal gas, assuming that every collision sticks with no barrier, on 15 sites a nm². It may react sooner. The adsorbate's atoms vibrate harmonically on a rigid slab, with imaginary modes and those under 50 cm⁻¹ raised to that, which understates the entropy of what is loosely bound.", "°C": [200, 300, 400], "rev-vdW-DF2_zero_point_change_on_adsorbing_eV": 0.01, "free_energy_of_adsorption_at_10_Pa_eV": {"rev-vdW-DF2": [0.82, 1.1, 1.37], "r²SCAN+rVV10": [0.62, 0.89, 1.17], "optB88-vdW": [0.6, 0.87, 1.15]}, "log10_rate_constant_per_s": {"rev-vdW-DF2": [12.3, 13.1, 13.7], "r²SCAN+rVV10": [10.1, 11.3, 12.2], "optB88-vdW": [9.9, 11.1, 12.0], "range": [2.4, 2.0, 1.7]}, "unbound_at_this_structure_or_too_weakly_bound_for_a_rate_in": ["RPBE"]}, "in_rev-vdW-DF2": {"bonded": "no bond to the slab", "bonds_to_the_slab_Å": "none, and the nearest contact is 2.88 Å", "own_bonds_Å": {"Mo1–P3": 2.38, "F2–P3": 1.58, "P3–F4": 1.58, "P3–F5": 1.58, "Mo1–P7": 2.37, "F6–P7": 1.59, "P7–F8": 1.58, "P7–F9": 1.58, "Mo1–P11": 2.37, "F10–P11": 1.58, "P11–F12": 1.57, "P11–F13": 1.58, "Mo1–P15": 2.37, "F14–P15": 1.58, "P15–F16": 1.58, "P15–F17": 1.59, "Mo1–P19": 2.37, "F18–P19": 1.58, "P19–F20": 1.57, "P19–F21": 1.58, "Mo1–P23": 2.36, "F22–P23": 1.58, "P23–F24": 1.58, "P23–F25": 1.58}, "bader_charge_e": -0.14, "bader_charges_e": {"Mo1": 0.62, "F2": -0.8, "P3": 2.26, "F4": -0.79, "F5": -0.8, "F6": -0.82, "P7": 2.24, "F8": -0.8, "F9": -0.79, "F10": -0.79, "P11": 2.27, "F12": -0.79, "F13": -0.79, "F14": -0.79, "P15": 2.24, "F16": -0.8, "F17": -0.82, "F18": -0.79, "P19": 2.27, "F20": -0.79, "F21": -0.79, "F22": -0.79, "P23": 2.26, "F24": -0.79, "F25": -0.79}, "work_function_eV": {"clean": 4.45, "with_it": 4.2}, "largest_move_of_a_slab_atom_Å": 0.02, "wavenumbers_cm-1": "8 11 13 17 21 22 23 30 32 34 50 52 54 57 59 70 77 82 85 87 89 166 169 169 192 193 197 197 198 199 201 202 206 210 213 214 314 315 317 339 342 345 353 357 359 359 360 363 403 404 405 463 465 476 479 480 505 761 772 795 799 801 804 808 817 821 824 827 833 842 845 851 852 864 908", "structure_Å": "Mo1 0.00 0.00 5.44; F2 -2.78 0.29 3.40; P3 -1.82 1.09 4.36; F4 -2.92 1.72 5.30; F5 -1.57 2.35 3.44; F6 -1.06 -1.97 2.78; P7 -0.09 -1.91 4.05; F8 1.22 -2.43 3.34; F9 -0.53 -3.29 4.68; F10 1.52 2.15 7.62; P11 0.18 1.91 6.83; F12 -0.82 2.14 8.02; F13 0.06 3.33 6.16; F14 2.63 2.05 4.67; P15 1.64 1.00 4.04; F16 2.71 0.09 3.34; F17 1.22 1.86 2.78; F18 -1.18 -2.35 7.63; P19 -1.60 -1.07 6.82; F20 -2.31 -0.29 8.00; F21 -2.89 -1.66 6.14; F22 1.65 -0.98 8.25; P23 1.73 -1.03 6.68; F24 3.22 -0.53 6.52; F25 2.00 -2.57 6.52"}, "run_times": ["a search for a fragment's poses with the learned potential PET-MAD (133 atoms): 1,036 s on 16 vCPUs (AMD EPYC).", "relaxations with a learned potential, and not DFT (133 atoms): 15 s on one shared H100.", "rev-vdW-DF2 relaxation of a slab, 5 runs (108 to 133 atoms): 53 to 912 s each on 16 vCPUs (AMD EPYC, Intel Xeon).", "rev-vdW-DF2 single point on a slab, with a search for lower electronic states, 3 runs (108 to 133 atoms): 44 to 1,613 s each on 16 vCPUs (Intel Xeon).", "r²SCAN+rVV10 single point on a slab, with a search for lower electronic states, 2 runs (108 to 133 atoms): 225 to 384 s each on 16 vCPUs (AMD EPYC, Intel Xeon).", "optB88-vdW single point on a slab, with a search for lower electronic states, 2 runs (108 to 133 atoms): 87 to 124 s each on 16 vCPUs (AMD EPYC, Intel Xeon).", "RPBE single point on a slab, with a search for lower electronic states, 2 runs (108 to 133 atoms): 76 to 115 s each on 16 vCPUs (AMD EPYC, Intel Xeon).", "rev-vdW-DF2 force constants of an adsorbate by finite differences in the DFT code, 5 runs (133 atoms): 612 to 956 s each on 16 vCPUs (AMD EPYC, Intel Xeon)."]}